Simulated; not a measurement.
{"formula": "Nb2C", "space_group": "P-31m", "property": "surface energy and work function", "of": {"face": "(1 0 -1 0)", "termination": "half a plane of Nb2C, with Nb2C at 1.58 Å beneath it as cut"}, "method": {"name": "r²SCAN on a slab", "program": "dft", "known_error": "In our r²SCAN tests, work functions were 0.2 eV too low on average and up to 0.7 (37 faces of 16 crystals), and five elements' mean surface energies within 21% of measurement; compounds' are untested."}, "notes": ["The surface stress is rough: in our test on one face of a metal, it went from 0.8 to 1.9 N/m with the mesh and the thickness.", "The cut leaves half of one plane on each side, and a face that ends in a whole plane can have very different values.", "The cut breaks 48.4 Nb–Nb (3.05 to 3.18 Å) and 14.9 Nb–C (2.19 to 2.21 Å) bonds per nm², for the two new faces together.", "The slab is bare and stoichiometric. A learned potential (PET-OMat) chose its cut and starting positions, from which r²SCAN relaxed it. A reconstruction may have been missed, and no other thickness was tried."], "caution": "The crystal's structure or ground state is in some doubt; see the notes after the results.", "structure": {"cell": {"a": 5.431, "c": 4.949}, "sites": [["Nb", "6k", 0.3376, 0, 0.2491], ["C", "1a", 0, 0, 0], ["C", "2d", "1/3", "2/3", 0.5]], "relaxed_in": "r²SCAN", "starting_structure": "a calculated one from the Materials Cloud three-dimensional crystals database, as copied in the data set Massive Atomic Diversity", "slab": {"atoms": 54, "thickness_A": 14.1, "surface_cell": {"a": 5.43, "b": 9.9, "gamma": 90.0}}}, "values": {"surface_energy_J_per_m2": 3.1, "work_function_eV": 3.28, "tensile_surface_stress_averaged_over_directions_N_per_m": 0.8, "outer_atoms_move_out_from_slab_middle_A": {"Nb": -0.21, "C": -0.11}}, "ground_state": {"method": "r²SCAN", "program": "dft", "energy_above_hull_meV_per_atom": 21, "magnetic_order": "none"}, "notes_on_the_results": {"notes": ["Another cut of this face gives 3.1 J/m², as the mean of its two sides.", "The remaining notes are on the crystal's structure and ground state.", "The crystal lies 21 meV per atom above another structure of this formula, one from the Materials Project in space group Pnma."]}, "run_times": {"this_property": ["The learned potential PET-OMat, first guess at the structure, which DFT may not use (9 atoms): 12 s on 4 vCPUs (AMD EPYC).", "The learned potential PET-OMat, screening and relaxations of candidate slabs, 3 runs (at most 112 atoms): from 39 s (1 face) to 5.3 min (12 faces) on 16 vCPUs, summing to 7.3 min.", "r²SCAN relaxation in a fixed cell, 5 runs (cell with vacuum): from 22 s (27 atoms, 49 k-points, 5 steps) to 95 s (54 atoms, 28 k-points, 6 steps) on 16 vCPUs (AMD EPYC), summing to 4.8 min.", "r²SCAN single point, 9 runs: from 20 s (27 atoms, 100 k-points, cell with vacuum) to 91 s (54 atoms, 60 k-points, cell with vacuum) on 16 vCPUs, summing to 6.9 min.", "r²SCAN single point (9 atoms, 1,400 k-points): 22 s on 4 vCPUs (AMD EPYC).", "Together these used 5.1 vCPU-hours.", "These runs were for 5 cuts of its faces together."]}}